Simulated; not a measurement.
{"formula": "Ca3YV4O12", "space_group": "Pm", "property": "orbital make-up of the electronic states", "method": {"name": "r²SCAN+U (U = 1 eV on V), with Löwdin's projections of the states", "program": "our DFT code", "known_error": "In our tests on eleven compounds of Cr to Ni, VASP's U, which acts on other orbitals than our DFT code's, gave the d states 1 to 9 points more of the valence edge, in one made the lowest empty state another band's, and moved the d states' centre up by up to 0.4 eV and the anion's p down by up to 0.6 in the five where those were compared, while another choice of orbitals often changes a share by 10 to 60% of itself."}, "notes": ["Our DFT code projects the states on free atoms' orbitals, made orthogonal by Löwdin's method, and our own script averages over energy, so counts and shares are approximate.", "A shell's centre is the mean energy of the middle 80% of its filled states, over all its element's atoms, and its marks are the means around their 10% and 90% points. Its count includes its share of the bonds, so a formally empty shell has one too.", "What a shell has below the lowest energy that is counted, as in the 2s bands of N, O and F, is left out, so its count can be short.", "Energies are from the Fermi level, and states are counted down to −12 eV. A shell may have gaps between its marks, so its centre is a mean and needn't be a level. Weight in a distant band can pull a mark far out, and the centre too.", "The U lowers the filled states of the shell that it acts on and raises the empty ones, so these figures depend on its size.", "Densities of states are of both spins, and are converged to about 5%, except beside narrow peaks and in dips. Those at the Fermi level are averaged over about 0.1 eV, so beside a steep edge they take in its tail.", "The rest of the states lies in shells that aren't named, such as most elements' outer s, or in no orbital, as between the atoms. Most metals' empty p shells aren't projected on, so their neighbours' counts and shares take in part of that weight.", "The empty d shell of Ca is projected on for the shares, and not for the counts.", "The d shells of Ca and Y are wide enough to take in part of the neighbours' states, so their weight in the filled states and at the Fermi level can be too high.", "The remaining notes are on the crystal's structure and ground state.", "r²SCAN+U can choose the wrong magnetic order, or give one to a crystal that really has none.", "A U can give moments to a compound with one d electron that really has none, as it does the metal SrVO₃, and VO₂, whose ions really pair."], "caution": "The crystal's structure or ground state is in some doubt; see the notes after the results.", "structure": {"cell": {"a": 5.288, "b": 7.635, "c": 5.374, "beta": 90.23}, "sites": [["Ca", "1a", 0, 0, 0], ["Ca", "1a", 0.485, 0, 0.497], ["Ca", "1b", 0.5034, 0.5, 0.5844], ["Y", "1b", 0.982, 0.5, 0.0937], ["V", "2c", 0.4904, 0.2476, 0.0382], ["V", "2c", 0.9955, 0.2477, 0.5413], ["O", "1a", 0.5699, 0, 0.0636], ["O", "1a", 0.9156, 0, 0.5639], ["O", "1b", 0.0715, 0.5, 0.5132], ["O", "1b", 0.4012, 0.5, 0.0203], ["O", "2c", 0.1939, 0.2146, 0.2545], ["O", "2c", 0.2948, 0.2109, 0.7566], ["O", "2c", 0.6998, 0.2949, 0.3189], ["O", "2c", 0.7973, 0.2959, 0.8299]], "relaxed_in": "r²SCAN+U (U = 1 eV on V)", "starting_structure": "a guess, made by putting other elements into another crystal's structure, and relaxing or resizing it with learned potentials"}, "values": {"filled_shells": {"Y 4d": {"electrons_per_atom": 1.1, "centre_eV": -4.98, "lower_mark_eV": -6.6, "upper_mark_eV": -3.0}, "V 3d": {"electrons_per_atom": 3.0, "centre_eV": -4.04, "lower_mark_eV": -6.4, "upper_mark_eV": -0.7}, "O 2p": {"electrons_per_atom": 5.0, "centre_eV": -4.46, "lower_mark_eV": -6.4, "upper_mark_eV": -2.7}}, "states_at_the_fermi_level_per_eV_per_atom": 0.094, "mean_states_per_eV_per_atom_in_ranges_from_the_fermi_level": {"−1.5 to 0 eV": 0.17, "−0.3 to 0 eV": 0.076, "0 to 0.3 eV": 0.11, "0 to 1.5 eV": 0.25}, "shares_at_the_fermi_level_percent": {"V 3d": 76, "O 2p": 21, "Ca 3d": 1, "Y 4d": 1, "the rest": 2}, "states_at_the_fermi_level_per_eV_per_atom_of_its_element": {"Ca 3d": 0.006, "Y 4d": 0.013, "V 3d": 0.36, "O 2p": 0.032}}, "ground_state": {"method": "r²SCAN+U", "program": "our DFT code", "energy_above_hull_meV_per_atom": 1, "magnetic_order": "antiferromagnetic"}, "notes_on_the_results": {"notes": ["Within 1.5 eV of the Fermi level the density of states, per eV and atom and averaged over about 0.1 eV, is highest (1.05) at +0.80 eV. It stays above half of that from +0.68 to +0.93 eV. Unaveraged, it is under 0.002, as in a gap or a very light band, from about −2.37 to −1.12 eV.", "The remaining notes are on the crystal's structure and ground state.", "Against the structure on which the magnetic orders were first compared, the lowest one's relaxation strains the crystal by up to 1.4% and shifts atoms by up to 0.05 Å.", "The electrons with a U may settle in several states, and this is the lowest that a search found in this cell.", "The crystal comes out as a metal with its U, which suits insulators: a U favours moments, and an order of charges or orbitals that would open a gap can be missed."]}, "run_times": {"this_property": ["Our DFT code, r²SCAN+U single point with density of states, 2 runs (20 atoms, 245 k-points, 1,404-point k-mesh for the density of states, spin-polarised): 6.7 to 8.6 min each on 16 vCPUs (AMD EPYC).", "Of these, the runs added for the analysis of the shells (methods run: r²SCAN+U) used 2.3 vCPU-hours.", "Of these, the runs added for the analysis of the Fermi level (methods run: r²SCAN+U) used 1.8 vCPU-hours.", "A calculation may also rest on runs that weren't added for it."]}}